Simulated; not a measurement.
{"material": "Cd(0001) on GaPO₄(01−12) (berlinite structure)", "family": "metal films on oxides and halides", "design": {"metal": "Cd(0001)", "substrate": "GaPO4(01-12)"}, "interface": "Cd(0001) on GaPO₄(01−12) (berlinite structure)", "metal_structure": "hcp", "model": "A clean film on a clean face, at 0 K. It is strained to a common cell with at least six of its atoms to a layer, and never to a smaller one or a multiple of that, even where the two lattices match, so it usually meets the face at many different sites. The work of adhesion is the work to part them, or twice the metal's surface energy if that is less. The contact angle follows from it by the Young–Dupré equation.", "method": "r²SCAN+rVV10 with PAW at 450 eV, in the DFT code. The learned potential PET-MAD searched for the face's reconstruction and the film's placing, and DFT relaxed the lowest that it found, with the ceramic's lower half held and the film's outer layers rigid. There is no dipole correction. Each material's crystal and surface energy, and an insulator's band edges, were calculated once beforehand, and aren't among this design's timed runs.", "check_against_measurements": {"summary": "The work of adhesion was compared with published wetting, mostly read at second hand (Harding 1970, Ogino 1973, Li 1992, Gladkikh 2015, and others). Nearly all is of liquid drops, whose works were divided by 0.78, the median ratio of the liquids' measured tensions to the calculated surface energies. On 46 pairs, changes were 0.73 J/m² off, against 0.84 for predicting none, but changes of substrate alone were no better than predicting none, and Fe, Co and Ni on silica came out about 1 J/m² too low. So the least change is supported only for a change of metal. A single contact angle, fitted to all pairs, does better, at 0.60. Pairs that reacted in the laboratory were left out, though some are allowed here, such as Ti on MgO. The angle was not scored, and the height and the barrier are unchecked. Three pairs that were found later, on Y₂O₃ and BaTiO₃, were missed by 0.4 to 0.6 J/m², and leave those figures nearly as they are. Only 16 of the listed crystals were compared, so the rest are unchecked, as are films of Sb, Bi and compounds.", "properties": {"work of adhesion": {"bar": "missed, with an error in a change of 0.73 J/m² where at most 0.45 was allowed, and 73% of signs right where 80% were needed", "least_change_taken_as_resolved": "0.8 J/m²"}}, "failed": {"a work of adhesion's change between two substrates": "an error in a change of 0.68 J/m², against a bar of 0.45 and 0.60 for predicting no change"}}, "work_of_adhesion_J_per_m2": 0.52, "work_to_part_J_per_m2": 0.52, "work_to_part_before_sides_relax_J_per_m2": 1.26, "work_to_part_by_PET_MAD_J_per_m2": 0.22, "given_back_as_sides_relax_J_per_m2": {"film": 0.1, "ceramic": 0.64}, "contact_angle_degrees": 82, "metal_surface_energy_J_per_m2": 0.46, "ceramic_surface_energy_mean_of_both_faces_J_per_m2": 1.03, "first_layer_above_highest_ceramic_atom_angstrom": 2.2, "first_layer_to_nearest_ceramic_atom": {"Cd–O": {"least_angstrom": 2.33, "mean_angstrom": 3.13, "film_atoms": 18, "film_atoms_near_the_least": 6, "near_means_within_angstrom": 0.35}, "Cd–Ga": {"least_angstrom": 2.75, "mean_angstrom": 3.93, "film_atoms": 18, "film_atoms_near_the_least": 4, "near_means_within_angstrom": 0.35}, "Cd–P": {"least_angstrom": 3.44, "mean_angstrom": 4.02, "film_atoms": 18, "film_atoms_near_the_least": 4, "near_means_within_angstrom": 0.35}}, "in_the_top_angstrom_of_a_cell_of_the_bare_face": "5 O", "area_angstrom2": 134.3, "film_principal_strains": [0.0372, -0.0578], "angle_as_laid_between_film_shortest_in_plane_bond_and_face_shortest_repeat_degrees": 32.4, "k_mesh": [5, 1, 1], "electron_barrier_with_HSE06_edges_eV": 2.35, "ceramic_HSE06_gap_on_its_mesh_eV": 6.73, "barrier_range_over_the_middle_atoms_eV": 0.65, "barrier_definition": "The bulk's HSE06 conduction edge, lined up on the electrostatic potential at the slab's middle atoms, less the slab's r²SCAN+rVV10 Fermi level. The range is the span of those atoms' line-ups. That span is between single sites of a thin, relaxed slab, and isn't the mean's error. In 173 test designs the innermost atoms alone moved the mean by at most about 0.25 eV.", "bulk_HSE06_and_r2SCAN_edges_seconds_on_16_CPUs": 39, "crystals": ["GaPO₄ is indexed in P3121, with a = 4.845 Å, c = 11.027 Å, as DFT relaxed it. It started from the Crystallography Open Database's entry 1518035, which PET-MAD relaxed first."], "structure_relaxed_by_PET_MAD": {"cell_angstrom": [[4.845, 0.0, 0.0], [0.0, 27.714, 0.0], [0.0, 0.0, 31.281]], "elements": ["O", "O", "O", "O", "O", "O", "O", "O", "Ga", "Ga", "P", "P", "O", "O", "O", "O", "Ga", "Ga", "P", "P", "O", "O", "O", "O", "P", "P", "Ga", "Ga", "O", "O", "O", "O", "O", "O", "O", "O", "O", "O", "O", "O", "O", "O", "O", "O", "Ga", "Ga", "P", "P", "O", "O", "O", "O", "Ga", "Ga", "P", "P", "O", "O", "O", "O", "P", "P", "Ga", "Ga", "O", "O", "O", "O", "O", "O", "O", "O", "O", "O", "O", "O", "O", "O", "O", "O", "Ga", "Ga", "P", "P", "O", "O", "O", "O", "Ga", "Ga", "P", "P", "O", "O", "O", "O", "P", "P", "Ga", "Ga", "O", "O", "O", "O", "O", "O", "O", "O", "Cd", "Cd", "Cd", "Cd", "Cd", "Cd", "Cd", "Cd", "Cd", "Cd", "Cd", "Cd", "Cd", "Cd", "Cd", "Cd", "Cd", "Cd", "Cd", "Cd", "Cd", "Cd", "Cd", "Cd", "Cd", "Cd", "Cd", "Cd", "Cd", "Cd", "Cd", "Cd", "Cd", "Cd", "Cd", "Cd", "Cd", "Cd", "Cd", "Cd", "Cd", "Cd", "Cd", "Cd", "Cd", "Cd", "Cd", "Cd", "Cd", "Cd", "Cd", "Cd", "Cd", "Cd", "Cd", "Cd", "Cd", "Cd", "Cd", "Cd", "Cd", "Cd", "Cd", "Cd", "Cd", "Cd", "Cd", "Cd", "Cd", "Cd", "Cd", "Cd"], "positions_angstrom": [[3.423, 12.635, 5.5], [3.423, 26.492, 5.5], [2.491, 5.379, 5.709], [2.491, 19.236, 5.709], [3.351, 7.735, 6.13], [3.351, 21.592, 6.13], [0.711, 1.066, 6.092], [0.711, 14.922, 6.092], [3.597, 4.092, 6.609], [3.597, 17.949, 6.609], [2.58, 11.627, 6.325], [2.58, 25.484, 6.325], [2.189, 10.275, 5.687], [2.189, 24.132, 5.687], [2.703, 2.506, 6.592], [2.703, 16.363, 6.592], [4.74, 13.369, 6.599], [4.74, 27.226, 6.599], [2.809, 6.449, 6.788], [2.809, 20.306, 6.788], [3.576, 11.097, 7.419], [3.576, 24.954, 7.419], [0.46, 3.511, 6.568], [0.46, 17.368, 6.568], [1.225, 2.236, 6.932], [1.225, 16.093, 6.932], [3.256, 9.304, 7.031], [3.256, 23.161, 7.031], [1.346, 12.3, 6.93], [1.346, 26.157, 6.93], [3.885, 5.675, 7.597], [3.885, 19.532, 7.597], [1.622, 6.862, 7.692], [1.622, 20.718, 7.692], [3.688, 13.845, 8.04], [3.688, 27.702, 8.04], [1.105, 1.915, 8.437], [1.105, 15.772, 8.437], [3.729, 8.66, 8.71], [3.729, 22.516, 8.71], [0.649, 10.251, 9.437], [0.649, 24.108, 9.437], [3.189, 3.619, 9.442], [3.189, 17.476, 9.442], [1.326, 6.473, 9.5], [1.326, 20.329, 9.5], [3.752, 13.405, 9.506], [3.752, 27.262, 9.506], [3.016, 12.082, 9.761], [3.016, 25.939, 9.761], [0.376, 4.962, 9.894], [0.376, 18.819, 9.894], [2.193, 2.157, 9.899], [2.193, 16.014, 9.899], [4.608, 9.086, 9.899], [4.608, 22.942, 9.899], [0.376, 13.209, 9.904], [0.376, 27.066, 9.904], [2.996, 6.075, 10.167], [2.999, 19.935, 10.156], [3.765, 4.773, 10.302], [3.766, 18.635, 10.305], [1.324, 11.692, 10.327], [1.326, 25.555, 10.321], [3.174, 0.681, 10.414], [3.181, 14.53, 10.45], [0.689, 7.949, 10.319], [0.683, 21.802, 10.322], [3.721, 9.416, 11.13], [3.716, 23.276, 11.121], [1.117, 2.399, 11.39], [1.092, 16.285, 11.353], [3.719, 4.346, 11.819], [3.716, 18.221, 11.824], [1.592, 11.331, 12.142], [1.58, 25.18, 12.143], [3.932, 12.321, 12.199], [3.902, 26.206, 12.229], [1.114, 6.176, 12.103], [1.14, 20.024, 12.097], [3.725, 8.847, 12.871], [3.775, 22.688, 12.848], [1.3, 2.0, 12.861], [1.28, 15.898, 12.828], [0.517, 0.746, 13.252], [0.49, 14.639, 13.19], [2.8, 7.381, 13.554], [2.855, 21.217, 13.52], [0.273, 4.739, 12.929], [0.246, 18.645, 12.96], [2.793, 11.662, 13.036], [2.782, 25.485, 13.039], [2.778, 1.717, 13.176], [2.76, 15.611, 13.131], [0.57, 8.375, 13.39], [0.642, 22.26, 13.33], [1.309, 7.035, 13.38], [1.356, 20.904, 13.355], [3.66, 0.128, 13.074], [3.65, 14.04, 12.855], [0.855, 3.211, 13.72], [0.85, 17.099, 13.7], [3.23, 10.38, 13.774], [3.25, 24.2, 13.747], [2.551, 12.838, 14.036], [2.544, 26.59, 14.126], [0.709, 6.003, 14.401], [0.731, 19.928, 14.408], [5.154, 2.567, 16.989], [7.56, 1.011, 17.253], [5.166, 5.638, 16.831], [7.59, 4.104, 17.413], [5.144, 8.682, 17.278], [7.585, 7.14, 17.427], [5.101, 11.738, 17.404], [7.551, 10.203, 16.952], [5.076, 14.719, 17.254], [7.488, 13.196, 16.532], [5.104, 17.827, 17.243], [7.515, 16.27, 17.047], [5.118, 20.94, 16.883], [7.55, 19.402, 17.388], [5.123, 24.1, 17.182], [7.546, 22.525, 17.223], [5.124, 27.152, 17.39], [7.535, 25.678, 16.659], [5.948, 4.04, 20.121], [8.384, 2.501, 20.109], [5.948, 7.122, 20.15], [8.383, 5.58, 20.171], [5.963, 10.215, 20.116], [8.378, 8.677, 20.165], [5.968, 13.289, 20.019], [8.372, 11.753, 20.144], [5.955, 16.343, 20.065], [8.375, 14.815, 20.126], [5.935, 19.442, 20.077], [8.368, 17.884, 20.196], [5.945, 22.518, 20.088], [8.369, 20.984, 20.163], [5.956, 25.583, 20.11], [8.37, 24.056, 20.02], [5.955, 0.962, 20.148], [8.369, 27.121, 20.123], [5.105, 2.487, 22.995], [7.528, 0.947, 22.995], [5.105, 5.566, 22.995], [7.528, 4.026, 22.995], [5.105, 8.645, 22.995], [7.528, 7.106, 22.995], [5.105, 11.725, 22.995], [7.528, 10.185, 22.995], [5.105, 14.804, 22.995], [7.528, 13.264, 22.995], [5.105, 17.883, 22.995], [7.528, 16.344, 22.995], [5.105, 20.962, 22.995], [7.528, 19.423, 22.995], [5.105, 24.042, 22.995], [7.528, 22.502, 22.995], [5.105, 27.121, 22.995], [7.528, 25.582, 22.995], [5.913, 4.026, 25.78], [8.335, 2.487, 25.78], [5.913, 7.106, 25.78], [8.335, 5.566, 25.78], [5.913, 10.185, 25.78], [8.335, 8.645, 25.78], [5.913, 13.264, 25.78], [8.335, 11.725, 25.78], [5.913, 16.344, 25.78], [8.335, 14.804, 25.78], [5.913, 19.423, 25.78], [8.335, 17.883, 25.78], [5.913, 22.502, 25.78], [8.335, 20.962, 25.78], [5.913, 25.581, 25.78], [8.335, 24.042, 25.78], [5.913, 0.947, 25.78], [8.335, 27.121, 25.78]]}, "structure_relaxed_by_DFT": {"cell_angstrom": [[4.845, 0.0, 0.0], [0.0, 27.714, 0.0], [0.0, 0.0, 31.281]], "elements": ["O", "O", "O", "O", "O", "O", "O", "O", "Ga", "Ga", "P", "P", "O", "O", "O", "O", "Ga", "Ga", "P", "P", "O", "O", "O", "O", "P", "P", "Ga", "Ga", "O", "O", "O", "O", "O", "O", "O", "O", "O", "O", "O", "O", "O", "O", "O", "O", "Ga", "Ga", "P", "P", "O", "O", "O", "O", "Ga", "Ga", "P", "P", "O", "O", "O", "O", "P", "P", "Ga", "Ga", "O", "O", "O", "O", "O", "O", "O", "O", "O", "O", "O", "O", "O", "O", "O", "O", "Ga", "Ga", "P", "P", "O", "O", "O", "O", "Ga", "Ga", "P", "P", "O", "O", "O", "O", "P", "P", "Ga", "Ga", "O", "O", "O", "O", "O", "O", "O", "O", "Cd", "Cd", "Cd", "Cd", "Cd", "Cd", "Cd", "Cd", "Cd", "Cd", "Cd", "Cd", "Cd", "Cd", "Cd", "Cd", "Cd", "Cd", "Cd", "Cd", "Cd", "Cd", "Cd", "Cd", "Cd", "Cd", "Cd", "Cd", "Cd", "Cd", "Cd", "Cd", "Cd", "Cd", "Cd", "Cd", "Cd", "Cd", "Cd", "Cd", "Cd", "Cd", "Cd", "Cd", "Cd", "Cd", "Cd", "Cd", "Cd", "Cd", "Cd", "Cd", "Cd", "Cd", "Cd", "Cd", "Cd", "Cd", "Cd", "Cd", "Cd", "Cd", "Cd", "Cd", "Cd", "Cd", "Cd", "Cd", "Cd", "Cd", "Cd", "Cd"], "positions_angstrom": [[3.423, 12.635, 5.5], [3.423, 26.492, 5.5], [2.491, 5.379, 5.709], [2.491, 19.236, 5.709], [3.351, 7.735, 6.13], [3.351, 21.592, 6.13], [0.711, 1.066, 6.092], [0.711, 14.922, 6.092], [3.597, 4.092, 6.609], [3.597, 17.949, 6.609], [2.58, 11.627, 6.325], [2.58, 25.484, 6.325], [2.189, 10.275, 5.687], [2.189, 24.132, 5.687], [2.703, 2.506, 6.592], [2.703, 16.363, 6.592], [4.74, 13.369, 6.599], [4.74, 27.226, 6.599], [2.809, 6.449, 6.788], [2.809, 20.306, 6.788], [3.576, 11.097, 7.419], [3.576, 24.954, 7.419], [0.46, 3.511, 6.568], [0.46, 17.368, 6.568], [1.225, 2.236, 6.932], [1.225, 16.093, 6.932], [3.256, 9.304, 7.031], [3.256, 23.161, 7.031], [1.346, 12.3, 6.93], [1.346, 26.157, 6.93], [3.885, 5.675, 7.597], [3.885, 19.532, 7.597], [1.622, 6.862, 7.692], [1.622, 20.718, 7.692], [3.688, 13.845, 8.04], [3.688, 27.702, 8.04], [1.105, 1.915, 8.437], [1.105, 15.772, 8.437], [3.729, 8.66, 8.71], [3.729, 22.516, 8.71], [0.649, 10.251, 9.437], [0.649, 24.108, 9.437], [3.189, 3.619, 9.442], [3.189, 17.476, 9.442], [1.326, 6.473, 9.5], [1.326, 20.329, 9.5], [3.752, 13.405, 9.506], [3.752, 27.262, 9.506], [3.016, 12.082, 9.761], [3.016, 25.939, 9.761], [0.376, 4.962, 9.894], [0.376, 18.819, 9.894], [2.193, 2.157, 9.899], [2.193, 16.014, 9.899], [4.608, 9.086, 9.899], [4.608, 22.942, 9.899], [0.376, 13.209, 9.904], [0.376, 27.066, 9.904], [3.002, 6.083, 10.126], [3.002, 19.934, 10.13], [3.761, 4.774, 10.302], [3.764, 18.628, 10.308], [1.328, 11.705, 10.336], [1.329, 25.561, 10.353], [3.157, 0.689, 10.343], [3.159, 14.545, 10.344], [0.7, 7.952, 10.296], [0.694, 21.804, 10.3], [3.697, 9.405, 11.097], [3.688, 23.267, 11.084], [1.138, 2.491, 11.355], [1.248, 16.376, 11.416], [3.687, 4.374, 11.806], [3.716, 18.226, 11.814], [1.354, 11.179, 12.082], [1.342, 25.059, 12.11], [3.211, 12.68, 12.883], [3.165, 26.582, 12.903], [1.082, 6.148, 12.049], [1.128, 19.994, 12.046], [3.632, 8.897, 12.857], [3.69, 22.771, 12.842], [1.327, 1.974, 12.806], [1.38, 15.848, 12.87], [0.538, 0.705, 13.087], [0.554, 14.589, 13.075], [2.721, 7.391, 13.502], [2.781, 21.258, 13.469], [0.271, 4.686, 12.906], [0.298, 18.561, 12.92], [2.206, 11.592, 13.305], [2.222, 25.444, 13.327], [2.805, 1.788, 13.101], [2.828, 15.613, 13.266], [0.474, 8.349, 13.329], [0.547, 22.238, 13.263], [1.241, 7.025, 13.315], [1.298, 20.906, 13.285], [3.716, 0.343, 13.925], [3.807, 14.12, 13.955], [0.791, 3.152, 13.701], [0.832, 17.044, 13.734], [3.001, 10.317, 13.781], [3.091, 24.205, 13.735], [1.33, 12.038, 14.455], [1.385, 25.762, 14.545], [0.662, 5.986, 14.338], [0.701, 19.915, 14.342], [5.276, 2.404, 16.704], [7.626, 0.83, 16.469], [5.284, 5.468, 16.755], [7.706, 3.926, 16.95], [5.255, 8.494, 16.937], [7.7, 6.972, 17.06], [5.159, 11.469, 16.478], [7.642, 10.003, 16.722], [5.147, 14.712, 16.569], [7.596, 13.119, 16.353], [5.128, 17.728, 16.893], [7.546, 16.239, 16.957], [5.118, 20.773, 16.678], [7.557, 19.269, 17.052], [5.146, 23.824, 16.828], [7.553, 22.295, 16.956], [5.18, 26.993, 16.266], [7.586, 25.339, 16.724], [6.03, 3.831, 19.766], [8.45, 2.268, 19.509], [6.025, 6.972, 19.748], [8.459, 5.398, 19.777], [6.017, 10.109, 19.69], [8.447, 8.553, 19.76], [6.019, 13.088, 19.051], [8.432, 11.66, 19.862], [6.013, 16.124, 19.855], [8.447, 14.613, 19.529], [6.0, 19.275, 19.727], [8.436, 17.709, 19.82], [6.006, 22.388, 19.785], [8.436, 20.838, 19.743], [6.014, 25.496, 19.754], [8.434, 23.958, 19.782], [6.019, 0.75, 19.863], [8.452, 26.997, 19.138], [5.215, 2.35, 22.513], [7.638, 0.81, 22.513], [5.215, 5.43, 22.513], [7.638, 3.89, 22.513], [5.215, 8.509, 22.513], [7.638, 6.969, 22.513], [5.215, 11.588, 22.513], [7.638, 10.048, 22.513], [5.215, 14.667, 22.513], [7.638, 13.128, 22.513], [5.215, 17.747, 22.513], [7.638, 16.207, 22.513], [5.215, 20.826, 22.513], [7.638, 19.286, 22.513], [5.215, 23.905, 22.513], [7.638, 22.366, 22.513], [5.215, 26.984, 22.513], [7.638, 25.445, 22.513], [6.023, 3.89, 25.298], [8.445, 2.35, 25.298], [6.023, 6.969, 25.298], [8.445, 5.429, 25.298], [6.023, 10.048, 25.298], [8.445, 8.509, 25.298], [6.023, 13.128, 25.298], [8.445, 11.588, 25.298], [6.023, 16.207, 25.298], [8.445, 14.667, 25.298], [6.023, 19.286, 25.298], [8.445, 17.747, 25.298], [6.023, 22.366, 25.298], [8.445, 20.826, 25.298], [6.023, 25.445, 25.298], [8.445, 23.905, 25.298], [6.023, 0.81, 25.298], [8.445, 26.984, 25.298]]}, "run_times": ["search of a film's placings with PET-MAD (180 atoms): 240 s on 16 vCPUs (AMD EPYC).", "r²SCAN+rVV10 relaxation of a slab, 7 runs (72 to 180 atoms): 142 to 3,664 s each on 16 vCPUs (AMD EPYC, Intel Xeon).", "r²SCAN+rVV10 levels of a slab (180 atoms): 366 s on 16 vCPUs (Intel Xeon)."]}